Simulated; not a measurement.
{"formula": "Ni2Fe3V(PO4)6", "space_group": "R3", "property": "orbital make-up of the electronic states", "method": {"name": "r²SCAN+U (U = 2.4 eV on Ni, 2.5 eV on Fe and 1 eV on V), with Löwdin's projections of the states", "program": "our DFT code", "known_error": "In our tests on eleven compounds of Cr to Ni, VASP's U, which acts on other orbitals than our DFT code's, gave the d states 1 to 9 points more of the valence edge, in one made the lowest empty state another band's, and moved the d states' centre up by up to 0.4 eV and the anion's p down by up to 0.6 in the five where those were compared, while another choice of orbitals often changes a share by 10 to 60% of itself."}, "notes": ["Our DFT code projects the states on free atoms' orbitals, made orthogonal by Löwdin's method, and our own script averages over energy, so counts and shares are approximate.", "A shell's centre is the mean energy of the middle 80% of its filled states, over all its element's atoms, and its marks are the means around their 10% and 90% points. Its count includes its share of the bonds, so a formally empty shell has one too.", "What a shell has below the lowest energy that is counted, as in the 2s bands of N, O and F, is left out, so its count can be short.", "Energies are from the valence-band top, and states are counted down to −12 eV. A shell may have gaps between its marks, so its centre is a mean and needn't be a level. Weight in a distant band can pull a mark far out, and the centre too.", "The U lowers the filled states of the shell that it acts on and raises the empty ones, so these figures depend on its size.", "The shares of the highest filled and the lowest empty state are means over any states that are degenerate with them. Those within 0.3 eV can differ, since a flatter band nearby can outweigh that state.", "The rest of the states lies in shells that aren't named, such as most elements' outer s, or in no orbital, as between the atoms. Most metals' empty p shells aren't projected on, so their neighbours' counts and shares take in part of that weight.", "The remaining notes are on the crystal's structure and ground state.", "In our tests on oxides, the gap in r²SCAN with a U missed measured ones by 0.5 eV on average, and was about as often too wide as too narrow.", "r²SCAN+U can choose the wrong magnetic order, or give one to a crystal that really has none."], "caution": "The crystal's structure or ground state is in some doubt; see the notes after the results.", "structure": {"cell": {"a": 8.529, "c": 20.295}, "sites": [["Ni", "3a", 0, 0, 0.0007], ["Ni", "3a", 0, 0, 0.499], ["Fe", "3a", 0, 0, 0.1414], ["Fe", "3a", 0, 0, 0.6432], ["Fe", "3a", 0, 0, 0.8555], ["V", "3a", 0, 0, 0.3535], ["P", "9b", 0.039, 0.369, 0.4151], ["P", "9b", 0.0379, 0.6684, 0.9143], ["O", "9b", 0.0116, 0.8253, 0.3089], ["O", "9b", 0.0092, 0.1715, 0.4206], ["O", "9b", 0.0226, 0.8361, 0.9287], ["O", "9b", 0.1375, 0.4622, 0.4779], ["O", "9b", 0.1459, 0.4607, 0.3539], ["O", "9b", 0.1469, 0.6845, 0.8542], ["O", "9b", 0.1648, 0.483, 0.74], ["O", "9b", 0.1674, 0.6855, 0.24]], "relaxed_in": "r²SCAN+U (U = 2.4 eV on Ni, 2.5 eV on Fe and 1 eV on V)", "starting_structure": "a calculated one from the Materials Project"}, "values": {"filled_shells": {"Ni 3d": {"electrons_per_atom": 8.2, "centre_eV": -2.78, "lower_mark_eV": -5.3, "upper_mark_eV": -1.3}, "Fe 3d": {"electrons_per_atom": 5.6, "centre_eV": -5.56, "lower_mark_eV": -7.6, "upper_mark_eV": -1.7}, "V 3d": {"electrons_per_atom": 2.8, "centre_eV": -4.44, "lower_mark_eV": -8.0, "upper_mark_eV": -1.3}, "P 3p": {"electrons_per_atom": 1.0, "centre_eV": -5.24, "lower_mark_eV": -7.2, "upper_mark_eV": -2.3}, "O 2p": {"electrons_per_atom": 5.1, "centre_eV": -3.07, "lower_mark_eV": -7.1, "upper_mark_eV": -0.5}}, "shares_within_0.3_eV_of_the_valence_band_top_percent": {"O 2p": 91, "Fe 3d": 5, "Ni 3d": 2, "the rest": 2}, "shares_within_0.3_eV_of_the_conduction_band_bottom_percent": {"V 3d": 70, "O 2p": 25, "Fe 3d": 1, "P 3p": 1, "the rest": 3}, "shares_of_the_highest_filled_state_percent": {"O 2p": 99, "the rest": 1}, "shares_of_the_lowest_empty_state_percent": {"V 3d": 73, "O 2p": 22, "P 3p": 1, "the rest": 4}, "other_spins_edge_below_the_valence_band_top_eV": 0.0, "other_spins_edge_above_the_conduction_band_bottom_eV": 0.01, "top_and_bottom_have_opposite_spins": true}, "ground_state": {"method": "r²SCAN+U", "program": "our DFT code", "energy_above_hull_meV_per_atom": 30, "magnetic_order": "ferrimagnetic", "kind_of_order_is_decided_in_this_method": false}, "notes_on_the_results": {"notes": ["The remaining notes are on the crystal's structure and ground state.", "The magnetic order is undecided, since the lowest states are too close to rank with confidence."]}, "run_times": {"this_property": ["Our DFT code, r²SCAN+U single point with density of states (36 atoms, 4×4×4 k-mesh, 8×8×8 k-mesh for the density of states, spin-polarised): 4.1 min on 16 vCPUs (AMD EPYC)."]}}